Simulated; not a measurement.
{"formula": "CsKAgF6", "space_group": "C2", "property": "magnetic ground state among collinear orders", "method": {"name": "r²SCAN", "program": "dft", "known_error": "On insulators without a U in our tests, it told rightly whether a magnet has a net moment or is an antiferromagnet in 124 of 135, missed measured ordered moments by 0.4 μB on average, and gave an order to 9 of 22 that really have none. Its competing phases and elements may have used any of our builds. Put on one zero, their energies agreed within 0.13 meV per atom in nine of ten, but about one magnetic run in fifty ended in another state."}, "notes": ["The moments are spins alone, and a site's is that within a sphere whose radius is about 0.4 of its atom's shortest bond.", "A label such as F2 counts that element's sites, in the structure's order."], "caution": "Some of these results are doubtful; see the notes after them.", "structure": {"cell": {"a": 6.456, "b": 10.674, "c": 5.902, "beta": 89.48}, "sites": [["Cs", "2a", 0, 0, 0], ["K", "2b", 0, 0.3245, 0.5], ["Ag", "2b", 0, 0.6665, 0.5], ["F", "4c", 0.1295, 0.5381, 0.318], ["F", "4c", 0.1311, 0.7944, 0.318], ["F", "4c", 0.239, 0.1689, 0.2901]], "relaxed_in": "r²SCAN", "starting_structure": "a calculated one from the Alexandria database"}, "values": {"magnetic_order": "ferromagnetic", "kind_of_order_is_decided_in_this_method": false, "net_moment_μB_per_formula_unit": 1.0, "magnetisation_T": 0.057, "site_moments_μB": {"Ag": 0.38, "F2": 0.03, "F3": 0.24}}, "ground_state": {"method": "r²SCAN", "program": "dft", "energy_above_hull_meV_per_atom": 56}, "notes_on_the_results": {"notes": ["The lowest orders that were compared lie within 1 meV per magnetic atom of each other, so in this method the crystal would order only below about 10 K, if at all, unless other pairs of spins couple more strongly.", "The magnetic order is undecided, since the lowest states are too close to rank with confidence. One of them has opposed spins and no net moment, and the values are for another.", "This is the lowest state found from seven collinear starts. With the full k-points, and relaxed only where that promised a gain, the best other state, in which the share of Ag–Ag pairs that are opposed is none at 5.90 Å and all at 6.24 Å, lies within 0.1 meV per Ag of it.", "Without a U, the gap in r²SCAN of a compound with moments on an open d shell can be several times too narrow."]}}